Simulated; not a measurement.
{"formula": "Rb4Y3UTe8", "space_group": "R-3m", "property": "magnetic ordering temperature, exchange couplings and magnons", "method": {"name": "r²SCAN+rVV10 fit to collinear orders' energies, with a classical Monte Carlo", "program": "The DFT code and UppASD 6.0.2", "known_error": "Our tests had too few crystals with such spins to give its error."}, "notes": ["These values belong to the calculated collinear order, which may well not be the real one, and another order would have others.", "The couplings are from the energies of collinear orders, with the relaxed crystal held. 6 runs were made, in cells of up to 32 atoms. The k-meshes have 18 to 25 points.", "The Curie–Weiss temperature is much rougher than an ordering temperature, and can have the wrong sign where couplings compete.", "With the same couplings, quantum spins S would have mean-field and Curie–Weiss temperatures (S + 1)/S times as large as these classical ones.", "The remaining notes are on the crystal's structure and ground state.", "A partly filled 5f shell has several states in r²SCAN, and a calculation can end in one that is up to 0.1 eV per atom above the lowest, with another gap and another ranking of the magnetic orders.", "The ground state's moments on uranium are the spins alone, without the orbital moments that spin–orbit coupling brings. The real moments on uranium, and their order, may be quite different, or they may vanish.", "The ground state's two gaps alone don't show whether spin–orbit coupling has inverted the bands.", "With spin–orbit coupling a gap in r²SCAN+rVV10 is usually too narrow, unless the bands are inverted, so it needn't be nearer the real one than the gap without.", "r²SCAN+rVV10 can choose the wrong magnetic order, or give one to a crystal that really has none."], "caution": "Some of these results are doubtful; see the notes after them.", "structure": {"cell": {"a": 9.048, "c": 25.314}, "sites": [["Rb", "3a", 0, 0, 0], ["Rb", "9e", 0.5, 0, 0], ["Y", "9d", 0.5, 0, 0.5], ["U", "3b", 0, 0, 0.5], ["Te", "6c", 0, 0, 0.2338], ["Te", "18h", 0.1634, 0.8366, 0.0986]], "relaxed_in": "r²SCAN+rVV10", "starting_structure": "a calculated one from the Alexandria database"}, "values": {"curie_temperature_K": null}, "ground_state": {"method": "r²SCAN+rVV10", "program": "dft", "energy_above_hull_meV_per_atom": 2, "magnetic_order": "ferromagnetic", "kind_of_order_is_decided_in_this_method": false}, "notes_on_the_results": {"notes": ["Because of the f moments of U, none of the figures below is given as a value.", "They are fitted to E = −Σ J e·e over pairs of unit vectors, so a positive J favours parallel spins. There are 2 couplings, out to 9.9 Å, which take in those of longer bonds. The fit misses the energies by 0.00 meV per spin, where those energies span 0.93 meV per spin. The spins are U 3.0 μB, by the orders' net moments. Spin–orbit coupling is left out, and the functional describes the f moments of U badly, so what follows may be far from the truth.", "The chief couplings in meV, each with the first atom's number of such neighbours: U–U +0.22 (6 at 9.05 Å), +0.01 (6 at 9.92 Å).", "All of one atom's couplings add up to: U +1.40 meV.", "In the model this order is stable against every small turn, so no spiral, canting or other order lies lower.", "In a classical Monte Carlo (UppASD) it orders at 3.5 K, against 5.4 K in mean field. The order's stiffness depends on distant couplings, which stand in for all longer ones, so the Monte Carlo's figure is rough. The Curie–Weiss temperature is +5.4 K for these classical spins.", "Magnons, by UppASD's linear spin-wave theory without anisotropy: their band is 1.4 meV wide, and the stiffness D of ħω = Dq² is 8.1 meV Å², the geometric mean of three principal values that run from 1.6 to 18. That is an exchange stiffness A of 0.02 pJ/m. But the long waves depend too much on distant couplings for that to be given as a value.", "The remaining notes are on the crystal's structure and ground state.", "The magnetic order is undecided, since the lowest states are too close to rank with confidence. The spins lie 9.0 Å or more apart and hardly couple, so they would be paramagnetic at all but the lowest temperatures.", "In r²SCAN+rVV10, a gap as narrow as this crystal's is often half the real one, or less."]}, "run_times": {"this_property": ["r²SCAN+rVV10 single point, 6 runs (32 atoms, spin-polarised): from 2.8 min (25 k-points) to 7.8 min (24 k-points) on 16 vCPUs (Intel Xeon), summing to 31 min.", "UppASD, classical Heisenberg Monte Carlo temperature scan with the model's ground state and spin waves (1 spin and 6 couplings per cell, supercells of some thousands of spins): 21 s on 16 vCPUs (AMD EPYC).", "Together these used 8.2 vCPU-hours."]}}